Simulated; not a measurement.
{"formula": "Rb2ZrBr8", "space_group": "C2/m", "property": "one free layer's structure and bands, and the energy to peel it off the crystal", "method": {"name": "r²SCAN+rVV10, with HSE06 for the gap that is marked so", "program": "dft", "known_error": "In our tests its exfoliation energies lay within the wide scatter of measurements for three crystals and 35% under the one measurement for a fourth, the gaps of 11 monolayers were on average a fifth narrower than tunnelling spectra give on a substrate (which itself narrows them), and the ionisation energies of three dichalcogenides were within 0.15 eV of the usual values on a substrate, so that with the narrow gaps their affinities came out 0.4 to 0.6 eV too large, while wide-gap BN's ionisation energy was 1.5 eV too small. Those tests were all without HSE06."}, "notes": ["Here k is in the reciprocal vectors of the layer's cell.", "The layer's values leave out spin–orbit coupling.", "The shortest contact between the crystal's layers is Br–Br.", "The layer was relaxed with about 14 Å of vacuum between its images, keeping its symmetry, and wasn't tested for distortions or unstable vibrations. Its cell is converged to about 0.3% by its stress, with any steps made between relaxations in fixed cells.", "The space group and the ground state are the bulk crystal's, as are the sizes of the errors in the later notes, though their warnings about the method hold for the layer too.", "The remaining notes are on the crystal's structure and ground state.", "The gap of a halide in r²SCAN+rVV10 is typically 25 to 35% too narrow, by our tests."], "caution": "Some of these results are doubtful; see the notes after them.", "structure": {"free_layer": {"layer_group_in_its_standard_setting": "p112/m", "cell": {"a": 8.07, "b": 10.219, "gamma": 102.55}, "columns": ["element", "x", "y", "height_Å"], "atoms": [["Rb", 0.4144, 0.7977, 0.0], ["Rb", 0.5856, 0.2023, 0.0], ["Zr", 0.0, 0.0, 0.0], ["Br", 0.2386, 0.0311, -1.834], ["Br", 0.7614, 0.9689, -1.834], ["Br", 0.0107, 0.2629, 0.0], ["Br", 0.3539, 0.4367, 0.0], ["Br", 0.6461, 0.5633, 0.0], ["Br", 0.9893, 0.7371, 0.0], ["Br", 0.2386, 0.0311, 1.834], ["Br", 0.7614, 0.9689, 1.834]], "relaxed_in": "r²SCAN+rVV10"}, "bulk_crystal": {"cell": {"a": 11.381, "b": 10.979, "c": 8.141, "beta": 121.73}, "sites": [["Rb", "4i", 0.205, 0, 0.6173], ["Zr", "2a", 0, 0, 0], ["Br", "4i", 0.2703, 0, 0.261], ["Br", "4i", 0.4377, 0, 0.0827], ["Br", "8j", 0.032, 0.1671, 0.7948]], "relaxed_in": "r²SCAN+rVV10", "starting_structure": "a calculated one from the Alexandria database"}}, "values": {"exfoliation_energy_meV_per_Å2": 7.2, "exfoliation_energy_meV_per_atom": 51, "exfoliation_energy_from_a_better_stacking_meV_per_Å2": 9.6, "layer_band_gap_eV": 2.38, "layer_gap_is_direct": null, "layer_least_direct_gap_eV": 2.4, "layer_least_direct_gap_at": "k = (0, 0.5)", "layer_band_gap_hse06_eV": 3.09, "layer_ionisation_energy_eV": 7.21, "layer_electron_affinity_eV": 4.84, "layer_magnetic_order": "none", "layer_thickness_between_outermost_nuclei_Å": 3.67, "layer_strain_when_freed_percent": {"least": -0.9, "greatest": 3.1}, "layer_spacing_in_the_crystal_Å": 5.49, "shortest_contact_between_layers_Å": 3.76}, "ground_state": {"method": "r²SCAN+rVV10", "program": "dft", "energy_above_hull_meV_per_atom": 91, "magnetic_order": "none"}, "notes_on_the_results": {"notes": ["By an estimate from runs of rigid layers, the crystal would gain 2.5 meV/Å² by sliding its layers to another stacking.", "The layer's gap comes out indirect, with its valence top at Γ and its conduction bottom at k = (0.5, 0), but by under 0.1 eV, too little for the method to settle.", "In HSE06, by the DFT code, at the same positions and without spin–orbit coupling, the layer's gap is 3.09 eV, direct or nearly so. The crystal's gap in HSE06 is 2.92 eV."]}, "run_times": {"this_property": ["r²SCAN+rVV10 single point, 9 runs (11 atoms): from 16 s to 28 s (both of those: 45 k-points) on 4 vCPUs (Intel Xeon), summing to 3.2 min.", "r²SCAN+rVV10 single point, 66 runs (11 atoms, 45 k-points): 4 to 15 s each on 16 vCPUs, summing to 9.2 min.", "r²SCAN+rVV10 relaxation in a fixed cell, 8 runs (11 atoms, 9 k-points, cell with vacuum): from 10 s (7 steps) to 21 s (5 steps) on 16 vCPUs, summing to 2.1 min.", "r²SCAN+rVV10 single point with band energies, 2 runs (11 atoms, 9 k-points, cell with vacuum): 14 s (bands at 25 k-points) and 32 s (bands at 29 k-points) on 16 vCPUs (Intel Xeon).", "HSE06 single point with band energies (11 atoms, 4 k-points, bands at 6 k-points, cell with vacuum): 24 s on 32 vCPUs (Intel Xeon).", "HSE06 single point with band energies (11 atoms, 3×3×3 k-mesh, bands at 4 k-points): 14 s on 16 vCPUs (AMD EPYC).", "Together these used 3.7 vCPU-hours."]}}